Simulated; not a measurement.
{"defect": "interstitial N", "stack": "amorphous HfO₂ between TiN(001) electrodes", "series": ["Interstitial N, in a stack of amorphous HfO₂ between TiN(001) electrodes, by its depth", "Interstitials at interface 1, in a stack of amorphous HfO₂ between TiN(001) electrodes, by the element", "Interstitial N at the interface, for amorphous HfO₂ between electrodes, by the electrode"], "model": "The clean cell has 289 atoms and an area of 116 Å², with sides of 10.8 and 10.8 Å. It repeats the electrode and the oxide with no vacuum, so it's a shorted capacitor with two interfaces, whose outer planes of metal are 18.8 Å apart. The electrode is 5 atomic planes of rock-salt TiN(001). It has r²SCAN's lattice. The oxide has its exact formula, with no further oxygen for the electrode. So thin a glass lies partly in layers along the electrodes. The learned potential PET-MAD melted the oxide and cooled it over 19 ps to its bulk's density, with springs that kept the electrode whole and the layers from mixing. r²SCAN took the lowest of 3 such stacks, tried 14 local disturbances on it (none of the last round lowered it by over 0.06 eV), and relaxed its atoms and period. It is one model, and a real interface has many structures. A barrier comes from a straight line through the oxide's inner potentials, extended towards the metal, though in a glass they can bend. ", "method": "Plane-wave PAW DFT, with waves that fade out about a cutoff of 510 eV and end at 561, a shifted 2×2×1 k-mesh and 0.2 eV of Gaussian smearing, extrapolated to none. The meta-GGA r²SCAN relaxed all the atoms. The screened hybrid HSE06, the meta-GGA LAK and the GGA PBEsol are single points on its structures. Each functional's last run had a search for lower electronic states, and a free spin unless a note says otherwise. A hybrid gives the oxide the widest gap of these, and is the least suited to the metal. The learned potential PET-MAD tried it in 14 voids of this region, and relaxed 30 more starts around the best. r²SCAN relaxed 3 of the resulting forms. Before r²SCAN's lowest form was chosen, another learned potential relaxed 64 distortions of the best so far, and r²SCAN relaxed 1 of the new forms that it gave. The lattice is the clean stack's. Every formation energy includes r²SCAN's step to a 4×4×1 mesh, which is −0.03 eV. The oxide's band edges are its bulk's in the same functional, lined up by the potential at its inner atoms. A glass's lie in the tails of its bands. The cell is neutral, so any charge on the defect comes from the electrodes, whose Fermi level sets it. Every value is for this cell's 8.6 × 10¹³ defects per cm², with no correction to a lone defect. Inside the oxide that density favours smaller charges, lowers a positive defect's levels and raises a negative one's. No value has vibrations or temperature.", "known_errors": "Against 10 measured barriers for electrons, in stacks with stoichiometric interfaces, HSE06 was 1.34 eV off on average (42% of their size), mostly too low. That failed our check, as it did no better between like cases than predicting no change. Against 8 measured barriers for electrons, in stacks with oxidised interfaces, HSE06 was 0.80 eV off on average (25% of their size), mostly too low. That failed our check, as it did no better between like cases than predicting no change. A defect's shift of the barrier had the measured sign in 9 of 9 cases in HSE06, as a median over sites, though 7 of those medians were under 0.1 eV. No formation energy or size of a shift was checked. Where this model's barriers differ from a real gate's, a defect inside the oxide can take another charge there, and its energy differs by about its charge times that. In r²SCAN, doubling the cell's area (at one k-point) lowered the formation energies of charged defects inside the oxide by 0.07 to 0.21 eV in HfO₂ (four cases, averaging 3.5% of their mean size) and by 0.4 to 0.5 eV in SiO₂ (three, 23%). It moved two in amorphous Al₂O₃ by −0.1 and +0.7 eV, the second of which had rebuilt the small cell's glass, and two at an interface by up to 0.06 eV. A harder search, from other random starts, agreed within 0.02 eV in 22 of 23 sampled cases, and lowered one O vacancy in a glass by 1.4 eV (23%). Both used only PET-MAD. Further starts from another learned potential lowered 5 of 50 cases by over 0.1 eV, by a median of 0.4 eV (19%) and up to 4.8, and the method says whether this case had those. No search annealed, so a lower form can still be missed, above all in a glass.", "notes": ["In r²SCAN the bonding also changed over 5 Å from the defect (8 bonds), which is particular to this model, and the bands' shifts include that dipole. Atoms there moved by up to 1.0 Å, so in another cell the energy could differ by half an eV or more."], "conventions": "A formation energy exchanges atoms with N₂ molecules. Edges and peaks count from the Fermi level, and the near atoms' places from the defect, with z rising through the oxide from interface 1 to 2. The barrier runs from the Fermi level to the oxide's conduction edge. The bands' shift fades towards a far electrode because the two are shorted. The barrier's shift follows that of the bands back to the nearer interface, and a positive one raises the electrode's effective work function. A peak is one in the density of Kohn–Sham states on the oxide's atoms near the defect, between −5 and +2.8 eV, and isn't a charge transition level. An orbital of both spins that lay wholly on those atoms would count as two states.", "formation_energy_eV": {"HSE06": -1.21, "LAK": -1.55, "r²SCAN": -1.5, "PBEsol": -1.13}, "electron_barrier_of_the_clean_interface_eV": {"HSE06": 1.32, "LAK": 1.04, "r²SCAN": 1.04, "PBEsol": 0.93}, "shift_of_that_barrier_eV": {"HSE06": 0.69, "LAK": 0.68, "r²SCAN": 0.66, "PBEsol": 0.61}, "agreement_of_the_functionals": {"formation_energy": "the same sign in all, with a spread of 0.42 eV, or 31% of its mean size", "shift_of_the_barrier": "the same sign in all, with a spread of 0.08 eV, or 12% of its mean size"}, "relaxed_structure": {"r²SCAN": {"bonds_angstrom": {"N290": {"Hf234": 2.09, "Ti129": 2.11, "Hf229": 2.12, "Hf243": 2.14}}, "new_bonds_between_host_atoms_angstrom": {"Hf134–O159": 2.23, "O148–Hf195": 2.22, "O153–Hf224": 2.12, "Hf161–O186": 2.65, "O186–Hf189": 2.13, "O186–Hf275": 2.19, "O207–Hf219": 2.27, "O208–Hf222": 2.64, "O223–Hf224": 2.11, "Hf231–O250": 2.61, "O240–Hf275": 2.42, "O255–Hf281": 2.49}, "broken_bonds_angstrom": {"Ti129–O186": 4.88, "Hf134–O191": 3.31, "Hf140–O159": 2.91, "O148–Hf224": 3.32, "O186–Hf234": 4.62, "O186–Hf243": 3.39, "Hf192–O226": 3.16, "O201–Hf224": 3.42}, "largest_move_of_a_host_atom_angstrom": {"within 5 Å": 3.21, "beyond": 1.04}, "near_atoms_angstrom": {"N290": [0.0, 0.0, 0.0], "Hf234": [-2.01, -0.01, 0.59], "Ti129": [-0.11, 0.16, -2.1], "Hf229": [1.89, 0.86, 0.39], "Hf243": [0.39, -2.1, 0.07], "O220": [-1.23, 0.82, 2.26], "O278": [2.35, -1.46, -0.17], "O181": [-1.73, -2.21, -0.12], "N121": [1.95, 0.56, -2.09], "N127": [0.32, -2.01, -2.09], "O262": [0.13, -2.07, 2.19], "N111": [-2.18, -0.3, -2.09], "O182": [1.19, 1.88, 2.1], "N122": [-0.55, 2.19, -2.17], "O186": [2.35, -0.22, 2.09], "Hf275": [0.48, 0.1, 3.18], "O144": [1.68, 2.77, -0.21]}}}, "other_minima_without_the_electronic_search": {"r²SCAN": [{"eV_higher": 0.55, "bonded_to": "three Hf and one Ti"}, {"eV_higher": 0.83, "bonded_to": "three Hf and one Ti"}]}, "electrons": {"HSE06": {"oxide_edges_nearest_the_defect_in_the_clean_stack_eV": {"valence": -4.24, "conduction": 1.31}, "those_edges_as_the_layer_of_defects_shifts_them_eV": {"valence": -3.86, "conduction": 1.7}, "peaks_that_it_adds_in_that_gap": [{"eV": -3.63, "state": "filled", "states_on_the_near_atoms": 3.0, "mostly_on": ["N290", "O182", "O186"]}], "bader_electrons_gained_by_the_electrode": -1.33, "bader_charges": {"N290": -1.78, "Hf234": 2.65, "Ti129": 1.99, "Hf229": 2.67, "Hf243": 2.6}, "their_changes_from_the_clean_stack": {"Hf234": -0.06, "Ti129": 0.08, "Hf229": 0.02, "Hf243": 0.01}, "spin_on_the_near_atoms_muB": 0.0, "shift_of_the_oxide's_bands_eV_by_distance_from_that_interface": {"4 Å": 0.39, "7 Å": 0.5, "10 Å": 0.42, "12 Å": 0.37, "14 Å": 0.22}}, "LAK": {"oxide_edges_nearest_the_defect_in_the_clean_stack_eV": {"valence": -3.55, "conduction": 1.03}, "those_edges_as_the_layer_of_defects_shifts_them_eV": {"valence": -3.16, "conduction": 1.42}, "peaks_that_it_adds_in_that_gap": [{"eV": -2.98, "state": "filled", "states_on_the_near_atoms": 2.8, "mostly_on": ["N290", "O182", "O186", "O220"]}], "bader_electrons_gained_by_the_electrode": -1.36, "bader_charges": {"N290": -1.8, "Hf234": 2.66, "Ti129": 2.0, "Hf229": 2.68, "Hf243": 2.63}, "their_changes_from_the_clean_stack": {"Hf234": -0.05, "Ti129": 0.07, "Hf229": 0.01, "Hf243": 0.01}, "spin_on_the_near_atoms_muB": 0.0, "shift_of_the_oxide's_bands_eV_by_distance_from_that_interface": {"4 Å": 0.39, "7 Å": 0.51, "10 Å": 0.43, "12 Å": 0.37, "14 Å": 0.23}}, "r²SCAN": {"oxide_edges_nearest_the_defect_in_the_clean_stack_eV": {"valence": -3.4, "conduction": 1.04}, "those_edges_as_the_layer_of_defects_shifts_them_eV": {"valence": -3.03, "conduction": 1.41}, "peaks_that_it_adds_in_that_gap": [{"eV": -2.87, "state": "filled", "states_on_the_near_atoms": 2.9, "mostly_on": ["N290", "O182", "O186", "O220"]}], "bader_electrons_gained_by_the_electrode": -1.29, "bader_charges": {"N290": -1.74, "Hf234": 2.61, "Ti129": 1.93, "Hf229": 2.62, "Hf243": 2.56}, "their_changes_from_the_clean_stack": {"Hf234": -0.06, "Ti129": 0.07, "Hf229": 0.02, "Hf243": 0.01}, "spin_on_the_near_atoms_muB": 0.0, "shift_of_the_oxide's_bands_eV_by_distance_from_that_interface": {"4 Å": 0.37, "7 Å": 0.49, "10 Å": 0.41, "12 Å": 0.36, "14 Å": 0.22}}, "PBEsol": {"oxide_edges_nearest_the_defect_in_the_clean_stack_eV": {"valence": -2.97, "conduction": 0.92}, "those_edges_as_the_layer_of_defects_shifts_them_eV": {"valence": -2.63, "conduction": 1.26}, "peaks_that_it_adds_in_that_gap": "none found", "bader_electrons_gained_by_the_electrode": -1.19, "bader_charges": {"N290": -1.65, "Hf234": 2.49, "Ti129": 1.82, "Hf229": 2.51, "Hf243": 2.44}, "their_changes_from_the_clean_stack": {"Hf234": -0.06, "Ti129": 0.06, "Hf229": 0.02, "Hf243": 0.0}, "spin_on_the_near_atoms_muB": 0.0, "shift_of_the_oxide's_bands_eV_by_distance_from_that_interface": {"4 Å": 0.34, "7 Å": 0.45, "10 Å": 0.37, "12 Å": 0.32, "14 Å": 0.19}}}, "run_times": ["survey of an interstitial's places with the learned potential PET-MAD (290 atoms): 230 s on 16 vCPUs (AMD EPYC).", "search of the defect's forms with the learned potential PET-MAD (290 atoms): 381 s on 16 vCPUs (AMD EPYC).", "relaxation with r²SCAN, 6 runs (289 to 290 atoms): 139 to 1,230 s each on 16 vCPUs (AMD EPYC, Intel Xeon).", "single point with r²SCAN, 4 runs (289 to 290 atoms): 343 to 1,416 s each on 32 vCPUs (AMD EPYC).", "relaxations with a learned potential, and not DFT (290 atoms): 13 s on one shared H100.", "single point with HSE06, 2 runs (289 to 290 atoms): 304 to 405 s each on one H200.", "single point with LAK, 2 runs (289 to 290 atoms): 721 to 1,453 s each on 32 vCPUs (AMD EPYC).", "single point with PBEsol, 2 runs (289 to 290 atoms): 436 to 1,028 s each on 32 vCPUs (AMD EPYC)."]}